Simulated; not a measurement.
{"formula": "Ba3LaPt2O9", "space_group": "C2/c", "property": "magnetic moments under pressure", "method": {"name": "r²SCAN, from cells of slightly less and more volume with the shape and atoms relaxed, at 0 K", "program": "dft", "known_error": "In our tests of r²SCAN on three strongly magnetic metals, the net moment's fall with pressure was within 12% of the measured one in two of them, but three times too small in YFe₂, and in 29 crystals whose d ln m/d ln V was 1 or more, another meta-GGA found no magnetic order in half, and typically differed by a factor of two in the rest."}, "notes": ["The values leave out spin–orbit coupling.", "The remaining notes are on the crystal's structure and ground state.", "Without a U, r²SCAN can turn an insulating oxide or halide with moments into a metal.", "r²SCAN can give a metal moments that are too large, or that the real one lacks, and can choose the wrong order."], "caution": "Some of these results are doubtful; see the notes after them.", "values": {"log_moment_slope_with_log_volume": 0.12, "hydrostatic_bulk_modulus_GPa": 112}, "structure": {"cell": {"a": 5.999, "b": 10.293, "c": 15.336, "beta": 93.41}, "sites": [["Ba", "4e", 0, 0.0101, 0.25], ["Ba", "8f", 0.0137, 0.3343, 0.5957], ["La", "4a", 0, 0, 0], ["Pt", "8f", 0.0266, 0.3357, 0.1618], ["O", "4e", 0, 0.4858, 0.25], ["O", "8f", 0.0496, 0.177, 0.0919], ["O", "8f", 0.1802, 0.4091, 0.4299], ["O", "8f", 0.2183, 0.2634, 0.2656], ["O", "8f", 0.2176, 0.0895, 0.8948]], "relaxed_in": "r²SCAN", "starting_structure": "a guess, made by putting other elements into another crystal's structure, and relaxing or resizing it with learned potentials"}, "ground_state": {"method": "r²SCAN", "program": "dft", "energy_above_hull_meV_per_atom": 1, "magnetic_order": "ferromagnetic", "kind_of_order_is_decided_in_this_method": false}, "notes_on_the_results": {"notes": ["With 2% less and more volume (steps of 0.02 in ln V), and the shape and atoms relaxed, in the same magnetic order, the pressure changes by +2.35 and −2.14 GPa, which is a bulk modulus of 112 GPa. Each 1% of volume changes a by 0.43%, b by 0.41% and c by 0.17%, and the angles too.", "The integral of the spin density's size, which is 0.07 μB per atom, changes by −0.25% when squeezed and by +0.25% when stretched, so d ln m/d ln V is 0.12. The net moment changes by −0.001 and +0.001 μB per formula unit.", "Its elastic constants didn't settle whether the structure is mechanically stable, and these results are for it with its symmetry kept.", "The remaining notes are on the crystal's structure and ground state.", "The magnetic order is undecided, since a rougher run with opposed spins, which are slight within the atomic spheres, ended near or below parallel spins and wasn't followed up.", "The ground state's Fermi level lies about 0.2 eV below a gap of about 2.5 eV, with 2 holes between them for every 30 atoms.", "Spin–orbit coupling takes the ground state's largest spin moment from 0.17 to 0.11 μB."]}, "run_times": {"this_property": ["r²SCAN relaxation in a fixed cell, 7 runs (30 atoms, 243 k-points, spin-polarised): from 2.0 min (3 steps) to 3.6 min (5 steps) on 16 vCPUs (AMD EPYC), summing to 19 min."]}}